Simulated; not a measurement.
{"formula": "CaMg8", "space_group": "I4/mmm", "property": "electric field gradients and quadrupole couplings", "method": {"name": "r²SCAN", "program": "dft", "known_error": "In our tests on 74 crystals, 83 quadrupole couplings of various elements lay typically 10% from the measured ones, and within 25% four times in five, though small ones can be far off."}, "notes": ["The gradients are for atoms at rest. Vzz is the tensor's principal value of largest size. A coupling is the size of eQVzz/h, for the isotope's tabulated quadrupole moment Q (Stone, IAEA, INDC(NDS)-0833, 2021). A site's number counts its element's sites in the structure's order."], "caution": "Some of these results are doubtful; see the notes after them.", "structure": {"cell": {"a": 9.697, "c": 4.676}, "sites": [["Ca", "2a", 0, 0, 0], ["Mg", "8h", 0.3257, 0.3257, 0], ["Mg", "8i", 0.3409, 0, 0]], "relaxed_in": "r²SCAN", "starting_structure": "a calculated one from the Alexandria database"}, "values": {"sites": {"Ca": {"Vzz_1e21_V_per_m2": -0.41, "asymmetry": 0.0, "isotope": "43Ca", "quadrupole_coupling_size_MHz": 0.401, "highest_NQR_line_MHz": 0.086}, "Mg1": {"Vzz_1e21_V_per_m2": 0.29, "asymmetry": 0.03, "Vzz_axis": "at right angles to c", "isotope": "25Mg", "quadrupole_coupling_size_MHz": 1.42, "highest_NQR_line_MHz": 0.425}, "Mg2": {"Vzz_1e21_V_per_m2": 0.26, "asymmetry": 0.2, "Vzz_axis": "at right angles to c (towards a neighbouring Mg)", "isotope": "25Mg", "quadrupole_coupling_size_MHz": 1.24, "highest_NQR_line_MHz": 0.368}}}, "ground_state": {"method": "r²SCAN", "program": "dft", "energy_above_hull_meV_per_atom": 41, "magnetic_order": "none"}, "notes_on_the_results": {"notes": ["At Mg2, a coarser mesh of k-points changes the gradient by 7%.", "At Ca, a coarser mesh of k-points may change the gradient by up to a quarter, or by 0.04 × 10²¹ V/m² where it is small."]}, "run_times": {"this_property": ["r²SCAN single point with electric field gradients, 2 runs (9 atoms): 8 s (1,029 k-points) and 11 s (2,187 k-points) on 16 vCPUs (AMD EPYC)."]}}